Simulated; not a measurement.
{"formula": "CaZr2Zn6", "space_group": "P6/mmm", "property": "optical response and colour of a metal", "method": {"name": "r²SCAN", "program": "dft", "known_error": "In our tests on 21 metals, its reflectance near 633 nm missed the measured one by 4 percentage points in the median, but by 19 to 28 in copper, TiN and AuAl₂, and in an earlier test by 38 in VN."}, "notes": ["The spectrum is that of independent particles, without local fields or spin–orbit coupling. The free electrons' damping isn't calculated, but taken as 0.1 eV. The transitions between bands are smeared by 0.1 eV, and their lifetimes, which would smooth peaks and dips, are left out.", "A reflectance is a flat surface's at normal incidence, and the colour is that of its mirror reflection in daylight. They and ε are means over polarisations. The film is free-standing and has that mean ε, and the sunlight is AM1.5G. The sphere is far smaller than the wavelength, and a value for a range is a mean over photon energy.", "These are the figures of the magnetic order that is given, and can change much with that order. The plasma energy and colour can be far off if the moments are false.", "The lowest plasmon is taken as the first energy at which ε₁ rises through zero with an ε₂ under 2, or under 5 if that zero is sharp. The strongest peak of energy loss can lie far higher. Over 8 eV ε₁ often grazes zero, so the plasmon can be many eV wide, and another zero could have counted. Its energy hasn't been tested against measurement."], "caution": "The crystal's structure or ground state is in some doubt; see the notes after the results.", "structure": {"cell": {"a": 7.576, "c": 3.241}, "sites": [["Ca", "1a", 0, 0, 0], ["Zr", "2c", "1/3", "2/3", 0], ["Zn", "6k", 0.339, 0, 0.5]], "relaxed_in": "r²SCAN", "starting_structure": "a calculated one from the Alexandria database"}, "values": {"unscreened_plasma_energy_of_free_electrons_eV": 3.57, "least_unscreened_plasma_energy_over_polarisations_eV": 2.63, "polarisation_of_plasmon_and_onset": "along c", "lowest_plasmon_eV": 14.48, "interband_onset_eV": null, "reflectance_percent": {"450 nm": 45, "550 nm": 50, "633 nm": 56, "650 nm": 57}, "permittivity_at_633_nm": {"ε1": -5.3, "ε2": 15}, "interband_ε2": {"0.5 eV": 55, "0.75 eV": 56, "1 eV": 38, "1.25 eV": 29, "1.5 eV": 23, "2 eV": 14, "3 eV": 8.2, "5 eV": 11}, "plasmonic_quality_−ε1/ε2_at_633_nm": 0.35, "colour_CIELAB": {"L*": 77, "a*": 2, "b*": 7, "C*": 7}, "sunlight_absorbed_by_an_opaque_piece_percent": 42, "daylight_through_a_10_nm_film_percent": 34, "width_of_hyperbolic_range_eV": 0.0, "absorption_of_a_small_sphere_in_water_um2_per_um3": {"400 to 700 nm": 22, "700 to 1350 nm": 5.4}, "mean_interband_ε2_from_800_to_2500_nm": 41}, "ground_state": {"method": "r²SCAN", "program": "dft", "energy_above_hull_meV_per_atom": 58, "magnetic_order": "antiferromagnetic"}, "notes_on_the_results": {"notes": ["The free electrons' plasma energy is 3.57 eV (2.6 across c and 4.9 along c). The plasmon is given for light polarised along c, where the crystal conducts best. That polarisation's ε₁ first rises through zero at 3.42 eV, but with an ε₂ of 6.5 that is too damped to count as a plasmon. The lowest zero that is sharp, or has little loss, is the plasmon at 14.48 eV.", "Up to 8 eV, the mean ε₂ of the transitions between bands has a local peak of 15 at 4.7 eV. For light polarised along c, the ε₂ of the transitions between bands is already over 1 at 0.3 eV, the lowest energy that is looked at, so no onset is given. A clear window, in which it stays under 1 just above the plasmon, is looked for only where the plasmon lies under 5 eV.", "At 633 nm, depending on the polarisation, it reflects 53% across c and 63% along c, a contrast of 10 points.", "Between 0.5 and 5 eV, a small sphere of it in water absorbs with its most prominent peak at 4.12 eV, where its cross-section for each volume is 37 μm² per μm³ and ε is 0.63 + 9.2i for the polarisation that absorbs most. By 5 eV that cross-section has risen further, to 48. The sphere's plasmon needs ε₁ near −3.5 and a small ε₂.", "From 2.40 eV to 3.41 eV, ε₁ is negative for one polarisation and positive for another, and that is the widest of several such stretches. But to count as hyperbolic it has to be larger in size than ε₂ in both, and no such range is 0.05 eV wide. Within that stretch it comes nearest at 3.04 eV, where ε is 2.5 + 8.5i across c and −2.2 + 7.6i along c.", "The remaining notes are on the crystal's structure and ground state.", "Only some starts reach its moments, and DFT often gives such a metal moments that the real one lacks, so this one's may not be real."]}, "run_times": {"this_property": ["r²SCAN single point with independent-particle optics (9 atoms, 735 k-points, 118 bands, k·p interpolation between the k-points, spin-polarised): 3.5 min on 4 vCPUs (AMD EPYC)."]}}